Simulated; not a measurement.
{"formula": "Zn(NH3)CO3", "space_group": "Pna2_1", "property": "electronic permittivity and Born charges", "method": {"name": "HSE06 perturbation theory, with the ions held, on the structure from r²SCAN+rVV10", "program": "dft", "known_error": "In our tests of HSE06 on 19 crystals without moments, the electronic permittivity was typically 2% from the measured one, and at worst 35% too low, but no tested crystal was molecular or hydrogen-bonded."}, "notes": ["The indices and the reflectance, at normal incidence, hold well below the gap and above the vibrations, and the polarisability is by Clausius and Mossotti's relation. A single permittivity is a mean over directions, and the single index and the reflectance follow from the mean electronic permittivity. The principal indices are listed lowest first, and the birefringence is their spread.", "Tensors have x along a and y in the plane of a and b, and a Born tensor is that of the atom at its site's listed position, with a row for each direction of the field. An element's sites are numbered in the structure's order.", "The structure's stability wasn't tested in HSE06.", "The remaining notes are on the crystal's structure and ground state.", "The gap in r²SCAN+rVV10 is typically 20 to 30% too narrow, by our tests."], "structure": {"cell": {"a": 9.197, "b": 7.544, "c": 5.256}, "sites": [["Zn", "4a", 0.1426, 0.1825, 0], ["C", "4a", 0.122, 0.8616, 0.2578], ["O", "4a", 0.0148, 0.1065, 0.7241], ["O", "4a", 0.1606, 0.7188, 0.3731], ["O", "4a", 0.218, 0.9687, 0.1745], ["N", "4a", 0.0607, 0.3455, 0.2605], ["H", "4a", 0.0446, 0.6304, 0.7112], ["H", "4a", 0.0612, 0.2818, 0.4321], ["H", "4a", 0.11, 0.4654, 0.2861]], "relaxed_in": "r²SCAN+rVV10", "starting_structure": "a calculated one from the Materials Project"}, "values": {"electronic_permittivity": 2.37, "refractive_index": 1.54, "principal_refractive_indices": [1.491, 1.557, 1.572], "birefringence": 0.081, "reflectance_below_the_gap": 0.045, "electronic_polarisability_Å3_per_formula_unit": 6.83, "electronic_permittivity_tensor": [[2.47, 0, 0], [0, 2.42, 0], [0, 0, 2.22]], "born_charges_e": [{"site": "Zn", "mean": 2.01, "tensor": [[2.18, 0.19, 0.05], [0.13, 1.95, -0.18], [-0.06, -0.16, 1.9]]}, {"site": "C", "mean": 2.15, "tensor": [[2.92, -0.44, 0.27], [0.31, 2.5, -1.22], [-0.28, -1.23, 1.03]]}, {"site": "O1", "mean": -1.48, "tensor": [[-2.35, 0.13, 0], [0, -0.99, -0.15], [-0.14, -0.14, -1.09]]}, {"site": "O2", "mean": -1.53, "tensor": [[-1.47, 0.52, -0.39], [0.41, -2.02, 0.72], [-0.29, 0.7, -1.1]]}, {"site": "O3", "mean": -1.44, "tensor": [[-1.52, -0.34, 0.19], [-0.56, -1.82, 0.69], [0.4, 0.71, -0.97]]}, {"site": "N", "mean": -0.84, "tensor": [[-0.69, -0.03, 0.04], [-0.02, -0.94, -0.13], [0.01, -0.06, -0.88]]}, {"site": "H1", "mean": 0.35, "tensor": [[0.35, -0.01, -0.17], [-0.02, 0.29, -0.07], [-0.09, -0.06, 0.4]]}, {"site": "H2", "mean": 0.36, "tensor": [[0.24, 0.09, -0.1], [0, 0.38, -0.12], [-0.02, -0.24, 0.47]]}, {"site": "H3", "mean": 0.41, "tensor": [[0.33, 0.08, 0.02], [0.17, 0.64, 0.02], [0.04, 0.07, 0.25]]}]}, "ground_state": {"method": "r²SCAN+rVV10", "program": "dft", "energy_above_hull_meV_per_atom": 3, "magnetic_order": "none"}, "run_times": {"this_property": ["HSE06 single point (36 atoms, 12 k-points): 14 s on 16 vCPUs (AMD EPYC).", "HSE06 DFPT permittivity and Born charges with their ground state (36 atoms, 12 k-points, further k-points of its own for the field's response): 2.3 min on 16 vCPUs (Intel Xeon).", "Together these used 40 vCPU-minutes."]}}